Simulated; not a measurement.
{"series": "Hf(Cp)* + H* → Hf* + CpH* (CpH is cyclopentadiene, C5H6) (Cp is cyclopentadienyl, C5H5), on the clean faces of conductors", "what_changes": "the face", "about": "These values are gathered from the members' own records, and the series may have further members that aren't given here. A pair of members is compared in the methods that have both. The methods disagree on it if two put it in opposite orders, each by more than any stated margin, and it's otherwise too close to tell if one is within that margin. Signs are counted likewise. A percentage is null where the mean size is within the margin. Agreement between methods doesn't show that they're right.", "quantities": [{"quantity": "the reaction's energy, in eV", "methods_and_checks": ["Plane-wave PAW DFT. rev-vdW-DF2 made the structures and vibrations, from starts that learned potentials proposed, and r²SCAN+rVV10, optB88-vdW and RPBE are single points on those structures. optB88-vdW is close kin to rev-vdW-DF2, so their agreement shows little, and RPBE has no dispersion, so it binds large fragments too weakly. A star marks what is adsorbed. Each fragment is alone in its cell on a clean face, where a film that grows is crowded and rough. Energies are electronic, with no zero-point energy unless they say so. Against 9 binding energies of H, O and small molecules on Ru, Rh and Ir, derived from measurements, the mean absolute error was 0.33 eV (29% of the mean size) in rev-vdW-DF2, 0.49 (43%) in r²SCAN+rVV10, 0.33 (29%) in optB88-vdW and 0.29 (25%) in RPBE. In rev-vdW-DF2, all of them were too strong. RPBE's error is mostly that of NH₃ and two alkanes, which it binds too weakly or not at all. In rev-vdW-DF2, 7 differences between them of over 0.2 eV (0.61 on average) were 25% off, and 100% had the right sign. So rev-vdW-DF2 missed our pass mark (0.2 eV and 25%, with differences under 50% off and 85% right in sign). Trends between faces are barely tested. No measured case had a halogen, a precursor or a large ligand, or was on Mo or a compound. In all 26 whole reactions that were checked against tabulated enthalpies (of metal halides, carbonyls and RuO₄), all four methods put the way from the gaseous precursor to the film too far uphill, by a mean 1.6 to 1.9 eV a molecule (47% to 57% of the mean size). Their spread doesn't show this error, and how it's shared among the steps is unknown."], "members": [{"member": "HfN(100)", "rev-vdW-DF2": 1.7, "r²SCAN+rVV10": 1.72, "optB88-vdW": 1.61, "RPBE": 2.34}, {"member": "HfSi(210)", "rev-vdW-DF2": 2.15, "r²SCAN+rVV10": 2.48, "optB88-vdW": 2.16, "RPBE": 2.45}], "agreement": {"margin": 0.05, "all methods but RPBE": {"on_each_member's_sign": {"agree": 2, "disagree": 0}, "on_each_pair's_order": {"agree": 1, "disagree": 0}}, "all methods": {"on_each_member's_sign": {"agree": 2, "disagree": 0}, "on_each_pair's_order": {"agree": 1, "disagree": 0}}, "r²SCAN+rVV10 against rev-vdW-DF2": {"on_each_member's_sign": {"agree": 2, "disagree": 0}, "on_each_pair's_order": {"agree": 1, "disagree": 0}, "mean_difference": 0.175, "mean_absolute_difference_as_percent_of_the_mean_size": 9.1, "mean_absolute_difference_in_changes_between_members_as_percent_of_their_mean_size": 68.9}, "optB88-vdW against rev-vdW-DF2": {"on_each_member's_sign": {"agree": 2, "disagree": 0}, "on_each_pair's_order": {"agree": 1, "disagree": 0}, "mean_difference": -0.04, "mean_absolute_difference_as_percent_of_the_mean_size": 2.6, "mean_absolute_difference_in_changes_between_members_as_percent_of_their_mean_size": 22.2}, "RPBE against rev-vdW-DF2": {"on_each_member's_sign": {"agree": 2, "disagree": 0}, "on_each_pair's_order": {"agree": 1, "disagree": 0}, "mean_difference": 0.47, "mean_absolute_difference_as_percent_of_the_mean_size": 24.4, "mean_absolute_difference_in_changes_between_members_as_percent_of_their_mean_size": 75.6}}}, {"quantity": "the barrier, as the rise from the reactants to the highest of them, the top and the products, in eV", "methods_and_checks": ["Plane-wave PAW DFT. rev-vdW-DF2 made the structures and vibrations, from starts that learned potentials proposed, and r²SCAN+rVV10, optB88-vdW and RPBE are single points on those structures. optB88-vdW is close kin to rev-vdW-DF2, so their agreement shows little, and RPBE has no dispersion, so it binds large fragments too weakly. A star marks what is adsorbed. Each fragment is alone in its cell on a clean face, where a film that grows is crowded and rough. Energies are electronic, with no zero-point energy unless they say so. Against 15 barriers of small molecules on Ru, Rh, Ir and NiAl, derived from measurements (three are those of functionals that match molecular beams, one of them RPBE), the mean absolute error was 0.41 eV (46% of the mean size) in rev-vdW-DF2, 0.50 (55%) in r²SCAN+rVV10, 0.35 (39%) in optB88-vdW and 0.16 (18%) in RPBE. On average rev-vdW-DF2 put the 7 from the gas 0.56 eV (77%) too low, the 5 splittings on the surface 0.29 eV (31%) too low and the 3 recombinations 0.28 eV (22%) too high. In rev-vdW-DF2, 29 differences between them of over 0.2 eV (0.87 on average) were 58% off, and 86% had the right sign. So rev-vdW-DF2 missed our pass mark (0.2 eV and 25%, with differences under 50% off and 85% right in sign). RPBE met it. Trends between faces are barely tested. No measured case had a halogen, a precursor or a large ligand, or was on Mo or a silicide. In all 26 whole reactions that were checked against tabulated enthalpies (of metal halides, carbonyls and RuO₄), all four methods put the way from the gaseous precursor to the film too far uphill, by a mean 1.6 to 1.9 eV a molecule (47% to 57% of the mean size). Their spread doesn't show this error, and how it's shared among the steps is unknown."], "members": [{"member": "HfN(100)", "note": "On the lowest proposed path DFT couldn't converge this step's saddle, so the barrier is only an estimate, which may be too high or too low. The minimum just before the top, with the reactants side by side, lies 0.73 eV below them apart, so the barrier from there is that much higher.", "rev-vdW-DF2": 2.22, "r²SCAN+rVV10": 2.62, "optB88-vdW": 2.24, "RPBE": 2.95}, {"member": "HfSi(210)", "note": "On the lowest proposed path DFT couldn't converge this step's saddle, so the barrier is only an estimate, which may be too high or too low.", "rev-vdW-DF2": 2.84, "r²SCAN+rVV10": 3.22, "optB88-vdW": 2.82, "RPBE": 3.03}], "agreement": {"margin": 0.05, "all methods but RPBE": {"on_each_member's_sign": {"agree": 2, "disagree": 0}, "on_each_pair's_order": {"agree": 1, "disagree": 0}}, "all methods": {"on_each_member's_sign": {"agree": 2, "disagree": 0}, "on_each_pair's_order": {"agree": 1, "disagree": 0}}, "r²SCAN+rVV10 against rev-vdW-DF2": {"on_each_member's_sign": {"agree": 2, "disagree": 0}, "on_each_pair's_order": {"agree": 1, "disagree": 0}, "mean_difference": 0.39, "mean_absolute_difference_as_percent_of_the_mean_size": 15.4, "mean_absolute_difference_in_changes_between_members_as_percent_of_their_mean_size": 3.2}, "optB88-vdW against rev-vdW-DF2": {"on_each_member's_sign": {"agree": 2, "disagree": 0}, "on_each_pair's_order": {"agree": 1, "disagree": 0}, "mean_difference": 0.0, "mean_absolute_difference_as_percent_of_the_mean_size": 0.8, "mean_absolute_difference_in_changes_between_members_as_percent_of_their_mean_size": 6.5}, "RPBE against rev-vdW-DF2": {"on_each_member's_sign": {"agree": 2, "disagree": 0}, "on_each_pair's_order": {"agree": 1, "disagree": 0}, "mean_difference": 0.46, "mean_absolute_difference_as_percent_of_the_mean_size": 18.2, "mean_absolute_difference_in_changes_between_members_as_percent_of_their_mean_size": 87.1}}}]}